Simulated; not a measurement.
{"formula": "MnFe2", "space_group": "Cmcm", "property": "magnetic ground state among collinear orders", "method": {"name": "r²SCAN", "program": "dft", "known_error": "On metals of V to Ni other than oxides and halides in our tests, it told rightly whether a magnet has a net moment or is an antiferromagnet in 82 of 96, made strong magnets' net moments 14% too large on average, and gave moments to 13 of 22 that have no magnetic order. Its competing phases and elements may have used one too. Put on one zero, their energies agreed within 0.13 meV per atom in nine of ten, but about one magnetic run in fifty ended in another state."}, "notes": ["The moments are spins alone, and a site's is that within a sphere whose radius is about 0.4 of its atom's shortest bond.", "A label such as Fe1 counts that element's sites, in the structure's order.", "Moments that are too large can reverse the polarisation's sign, as they do in iron.", "r²SCAN puts the magnetic metals Cr, Fe and Co too low in energy beside many of their compounds, so one that has been made can seem unstable, most of all where that element is among its competing phases.", "In our tests r²SCAN made most magnetic metals' net moments too large, a few by over half. A weak moment can be several times too large, and even a large one may not be real.", "r²SCAN's large moments on Mn made several metals' volumes over 5% too large in our tests."], "caution": "Some of these results are doubtful; see the notes after them.", "structure": {"cell": {"a": 2.521, "b": 14.398, "c": 4.323}, "sites": [["Mn", "4c", 0, 0.1174, 0.25], ["Fe", "4c", 0, 0.4533, 0.25], ["Fe", "4c", 0, 0.7871, 0.25]], "relaxed_in": "r²SCAN", "starting_structure": "a calculated one from the Alexandria database"}, "values": {"magnetic_order": "ferromagnetic", "kind_of_order_is_decided_in_this_method": false, "net_moment_μB_per_formula_unit": 9.36, "magnetisation_T": 2.78, "site_moments_μB": {"Mn": 3.61, "Fe1": 2.95, "Fe2": 2.98}, "spin_polarisation_at_fermi_level_percent": -52, "list_of_orders": [{"order": "parallel spins", "energy_meV_per_magnetic_atom": 0}, {"order": "spins opposed in none of the Mn–Mn pairs at 2.52 Å, none of the Fe1–Fe1 pairs at 2.54 Å, none of the Fe2–Mn pairs at 2.56 Å, none of the Fe1–Mn pairs at 2.68 Å and all of the Fe2–Fe2 pairs at 2.72 Å", "energy_meV_per_magnetic_atom": 51}, {"order": "spins opposed in none of the Mn–Mn pairs at 2.52 Å, none of the Fe1–Fe1 pairs at 2.54 Å, none of the Fe2–Mn pairs at 2.56 Å, all of the Fe1–Mn pairs at 2.68 Å and none of the Fe2–Fe2 pairs at 2.72 Å", "energy_meV_per_magnetic_atom": 84}, {"order": "Fe opposed to Mn (spins opposed in none of the Mn–Mn pairs at 2.52 Å, none of the Fe1–Fe1 pairs at 2.54 Å, all of the Fe2–Mn pairs at 2.56 Å, all of the Fe1–Mn pairs at 2.68 Å and none of the Fe2–Fe2 pairs at 2.72 Å)", "energy_meV_per_magnetic_atom": 129}, {"order": "spins opposed in all of the Mn–Mn pairs at 2.52 Å, none of the Fe1–Fe1 pairs at 2.54 Å, all of the Fe2–Mn pairs at 2.56 Å, half of the Fe1–Mn pairs at 2.68 Å and half of the Fe2–Fe2 pairs at 2.72 Å", "energy_meV_per_magnetic_atom": 165}]}, "ground_state": {"method": "r²SCAN", "program": "dft", "energy_above_hull_meV_per_atom": 161}, "notes_on_the_results": {"notes": ["By their coarse meshes of k-points, the list's energies can be several meV off.", "The polarisation is averaged over about 0.1 eV, and is negative since it favours the minority spin.", "The search of magnetic orders also led to another form, with space group Cmcm and 13.04 Å³ per atom, which is 10 meV per atom lower, and which the energy above the hull doesn't count. That form is ferromagnetic, with moments of up to 3.63 μB within atomic spheres.", "The magnetic order is undecided, since the lowest states are too close to rank with confidence. One of them has opposed spins and no net moment, and the values are for another.", "This is the lowest state, but for one that is told of below, found from 41 collinear starts. The list's distances and energies, per Mn or Fe atom, are from rougher runs with fewer k-points, on the structure relaxed from parallel spins. With the two compared states relaxed and with the full k-points, the best other state (spins opposed in all of the Mn–Mn pairs at 2.52 Å, none of Fe1–Fe1 at 2.54 Å, none of Fe2–Mn at 2.56 Å, half of Fe1–Mn at 2.68 Å and half of Fe2–Fe2 at 2.72 Å) lies 0.3 meV per Mn or Fe atom higher. That state (spins opposed in all of the Mn–Mn pairs at 2.52 Å, none of Fe1–Fe1 at 2.54 Å, none of Fe2–Mn at 2.56 Å, half of Fe1–Mn at 2.68 Å and half of Fe2–Fe2 at 2.72 Å) ends in a cell of another shape, which differs from this one by a strain of up to 15%, so the difference isn't a coupling of the spins alone. The best other state turns over less often than the simplest orders do, as with two layers up and two down, or unevenly, as with one spin in four. Against parallel spins, the lowest of the simplest lies at +36 meV per Mn or Fe atom with the full k-points. The list leaves out further states, from +86 up.", "A start with parallel spins that is relaxed from the best other state's structure ends in another form, 10 meV per atom below the one whose results are given here. So the difference between the orders holds a change of structure, and isn't only a coupling of the spins."]}}